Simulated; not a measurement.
{"formula": "CH6ClN2NaO2", "space_group": "Pmn2_1", "property": "refractive index and optical absorption", "method": {"name": "r²SCAN+rVV10 by independent particles, moved to HSE06's gap, without excitons, local fields, phonons or spin–orbit coupling", "program": "dft", "known_error": "In our tests on 54 crystals with direct gaps over 1.2 eV, it missed the refractive index measured below the gap by 3% on average, while Abbe numbers were about a quarter too high, and absorption near the edge was often only half the measured."}, "notes": ["Local fields would lower the index and the absorption most for light polarised perpendicular to its chains.", "The onsets share the error of HSE06's gap. In our tests on 19 crystals other than halides to which it gave over 6 eV, HSE06 missed the measured gap, mostly an edge of absorption, by 0.65 eV on average, and was usually too narrow.", "The remaining notes are on the crystal's structure and ground state.", "The gap in r²SCAN+rVV10 is typically 20 to 30% too narrow, by our tests."], "values": {"refractive_index_at_long_wavelengths": 1.54, "electronic_permittivity": 2.37, "refractive_index_at_589_nm": 1.55, "refractive_index_at_589_nm_by_polarisation": {"along a": 1.6, "along b": 1.52, "along c": 1.54}, "birefringence_at_long_wavelengths": 0.082, "birefringence_at_589_nm": 0.085, "abbe_number": 54, "onset_of_direct_absorption_at_1_per_μm_eV": 7.13, "onset_above_band_gap_eV": 0.56, "onset_of_direct_absorption_at_10_per_μm_eV": 7.46, "direct_absorption_at_589_nm_per_μm": 0, "efficiency_of_an_ideal_solar_cell_0.5_μm_thick_by_direct_absorption_percent": 0.0}, "structure": {"cell": {"a": 17.257, "b": 6.354, "c": 5.073}, "sites": [["Na", "2a", 0, 0.0008, 0], ["Na", "2a", 0, 0.4766, 0.0057], ["C", "4b", 0.1622, 0.2544, 0.2087], ["O", "2a", 0, 0.2393, 0.6511], ["O", "2a", 0, 0.7425, 0.3192], ["O", "4b", 0.0895, 0.2376, 0.2026], ["N", "4b", 0.1976, 0.3844, 0.3794], ["N", "4b", 0.2073, 0.1453, 0.0409], ["H", "4b", 0.0441, 0.7446, 0.4397], ["H", "4b", 0.0433, 0.24, 0.5264], ["H", "4b", 0.1652, 0.4708, 0.5054], ["H", "4b", 0.1822, 0.0283, 0.9356], ["H", "4b", 0.2343, 0.8445, 0.5513], ["H", "4b", 0.2559, 0.3807, 0.4025], ["Cl", "4b", 0.1169, 0.733, 0.7868]], "relaxed_in": "r²SCAN+rVV10", "starting_structure": "a measured one from the Crystallography Open Database"}, "ground_state": {"method": "r²SCAN+rVV10", "program": "dft", "energy_above_hull_meV_per_atom": 20, "magnetic_order": "none"}, "notes_on_the_results": {"notes": ["Every transition is moved up by 1.07 eV, which makes the least direct gap 6.73 eV, as in HSE06. The band gap in HSE06 is 6.57 eV, and without phonons nothing is absorbed between the two.", "The transition across r²SCAN+rVV10's least direct gap, at Γ, is forbidden or nearly so: its Kane energy 2|p|²/m is under 0.01 eV. The first transition at that point whose mean Kane energy is 1 eV or more lies 0.35 eV higher.", "Direct absorption that is under 1 per μm, but can still matter in a thick piece, begins at the least direct gap of 6.73 eV.", "Some polarisation reaches 1 per μm at 7.08 eV, and at 7.26 eV all of them do, a spread of 0.17 eV. By axis, it is first reached at 7.26 eV along a, 7.17 eV along b and 7.08 eV along c.", "Up to 14 eV, the mean ε₂, smoothed by 0.1 eV, has peaks of 2.8 at 8.4 eV, 2.7 at 10.8 eV and 2.7 at 11.6 eV."]}, "run_times": {"this_property": ["HSE06 single point with band energies (52 atoms, 12 k-points, bands at 7 k-points): 40 s on 16 vCPUs (AMD EPYC).", "r²SCAN+rVV10 single point with independent-particle optics (52 atoms, 40 k-points, 20-point k-mesh for the optics, 235 bands, k·p interpolation between the k-points): 46 s on 16 vCPUs (AMD EPYC).", "r²SCAN+rVV10 single point with independent-particle optics (52 atoms, 40 k-points, 1 k-point for the optics, 94 empty bands): 39 s on 16 vCPUs (AMD EPYC).", "Together these used 33 vCPU-minutes."]}}